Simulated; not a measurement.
{"formula": "C4H4Li2O6", "space_group": "C222_1", "property": "phonon spectrum", "method": {"name": "harmonic phonons by finite displacements in r²SCAN+rVV10", "program": "The DFT code for the forces and phonopy 4.13 for the dynamical matrices, with our own scripts for the force constants, their interpolation and the sums", "known_error": "In our tests of r²SCAN on insulators without moments, the highest optical frequency at Γ, without any longitudinal shift, was typically 1.3% from the measured one (91 crystals) and the entropy at 298 K 1.2% (62), with nine in ten within about 6 and 4%, but one soft polar mode was 30% too low. Those tests had phonopy's usual interpolation, and not this one, which hasn't been tested against measurement. It's least sure for the softest sound waves, which it can make too stiff or too soft, and so for the displacements, above all in layers, chains or molecules."}, "notes": ["The force constants are from frozen waves at 6 distinct wavevectors, on a superlattice that is at least 10 Å across. One further wave was calculated apart, and the interpolation doesn't use it.", "The LO–TO splitting is from Born charges and ε∞ found by perturbation theory with r²SCAN.", "The optical frequencies at Γ are without the shift of the longitudinal modes.", "The sums over the modes are given whether or not the crystal survives to each temperature, and leave out anharmonicity and thermal expansion.", "An instability between the calculated wavevectors could be missed, as could a weak one to a uniform strain.", "The Debye temperature is that of a Debye spectrum with the same mean frequency, and can lie far from the usual one, which rests on the sound waves.", "Wavevectors q are in the reciprocal axes of the conventional cell. After ≡ comes the shortest equivalent one.", "The remaining notes are on the crystal's structure and ground state.", "Another structure of this formula may hold other molecules, as an isomer does, and then isn't a form of the same compound.", "The gap in r²SCAN+rVV10 is typically 20 to 30% too narrow, by our tests."], "caution": "The crystal's structure or ground state is in some doubt; see the notes after the results.", "values": {"has_imaginary_modes": false, "highest_frequency_cm-1": 3262, "optical_frequencies_at_gamma_cm-1": [37, 78, 78, 81, 101, 108, 123, 148, 160, 171, 177, 191, 205, 216, 236, 248, 251, 257, 259, 277, 290, 342, 357, 359, 382, 418, 419, 431, 446, 453, 463, 475, 499, 503, 504, 534, 547, 559, 569, 569, 585, 585, 590, 621, 628, 708, 713, 750, 783, 798, 809, 817, 823, 860, 869, 869, 869, 943, 943, 1008, 1008, 1071, 1073, 1107, 1108, 1248, 1248, 1251, 1251, 1334, 1335, 1339, 1341, 1407, 1428, 1438, 1441, 1489, 1490, 1497, 1498, 1602, 1607, 1609, 1624, 3016, 3016, 3026, 3026, 3161, 3162, 3164, 3165], "highest_longitudinal_frequency_at_gamma_cm-1": 3262, "frequencies_at_zone_boundary_cm-1": {"q = (0, 0, 1/2)": [27, 27, 44, 44, 63, 63, 86, 86, 123, 123, 151, 151, 169, 169, 206, 206, 228, 228, 253, 253, 256, 256, 282, 282, 348, 348, 375, 375, 418, 418, 446, 446, 457, 457, 493, 493, 503, 503, 541, 541, 569, 569, 583, 583, 592, 592, 625, 625, 712, 712, 780, 780, 803, 803, 820, 820, 865, 865, 869, 869, 943, 943, 1008, 1008, 1073, 1073, 1108, 1108, 1248, 1248, 1251, 1251, 1334, 1334, 1340, 1340, 1427, 1427, 1440, 1440, 1490, 1490, 1498, 1498, 1605, 1605, 1622, 1622, 3016, 3016, 3027, 3027, 3162, 3162, 3165, 3165], "q = (1, 0, 0) ≡ (0, 1, 0)": [51, 74, 78, 94, 97, 98, 120, 143, 147, 153, 153, 153, 158, 183, 188, 202, 214, 219, 245, 248, 253, 268, 281, 284, 339, 354, 388, 404, 410, 412, 414, 423, 463, 467, 478, 482, 505, 519, 541, 550, 554, 559, 560, 583, 591, 596, 625, 630, 718, 719, 749, 778, 801, 808, 819, 829, 860, 868, 869, 870, 942, 944, 1005, 1007, 1072, 1074, 1113, 1115, 1246, 1246, 1251, 1253, 1325, 1325, 1336, 1338, 1416, 1416, 1446, 1446, 1492, 1493, 1500, 1500, 1598, 1623, 1642, 1663, 3016, 3016, 3026, 3027, 3165, 3167, 3171, 3172], "q = (1/2, 1/2, 0)": [63, 72, 76, 87, 104, 111, 123, 126, 136, 139, 150, 151, 159, 167, 178, 191, 205, 215, 225, 242, 256, 267, 337, 340, 374, 375, 387, 392, 412, 415, 429, 434, 465, 466, 471, 475, 497, 503, 530, 543, 557, 558, 560, 565, 580, 593, 640, 644, 731, 731, 748, 770, 801, 816, 817, 833, 858, 858, 864, 875, 926, 927, 996, 999, 1077, 1079, 1114, 1118, 1247, 1248, 1251, 1254, 1331, 1331, 1346, 1348, 1402, 1408, 1428, 1428, 1499, 1502, 1515, 1517, 1601, 1609, 1646, 1657, 3016, 3016, 3027, 3028, 3174, 3184, 3212, 3237], "q = (1/2, 1/2, 1/2)": [64, 64, 87, 87, 104, 104, 127, 127, 136, 136, 149, 149, 165, 165, 191, 191, 198, 198, 245, 245, 255, 255, 339, 339, 375, 375, 391, 391, 411, 411, 432, 432, 466, 466, 473, 473, 500, 500, 536, 536, 556, 556, 565, 565, 586, 586, 642, 642, 730, 730, 758, 758, 810, 810, 824, 824, 858, 858, 870, 870, 927, 927, 998, 998, 1078, 1078, 1116, 1116, 1247, 1247, 1253, 1253, 1331, 1331, 1346, 1346, 1405, 1405, 1428, 1428, 1500, 1500, 1516, 1516, 1604, 1604, 1652, 1652, 3016, 3016, 3028, 3028, 3178, 3178, 3225, 3225], "q = (1, 0, 1/2) ≡ (0, 1, 1/2)": [67, 67, 78, 78, 108, 108, 120, 120, 145, 145, 155, 155, 185, 185, 189, 189, 216, 216, 244, 244, 263, 263, 283, 283, 346, 346, 395, 395, 413, 413, 417, 417, 472, 472, 473, 473, 511, 511, 543, 543, 558, 558, 576, 576, 590, 590, 627, 627, 718, 718, 762, 762, 810, 810, 821, 821, 864, 864, 869, 869, 943, 943, 1006, 1006, 1073, 1073, 1114, 1114, 1246, 1246, 1252, 1252, 1325, 1325, 1337, 1337, 1416, 1416, 1446, 1446, 1493, 1493, 1500, 1500, 1608, 1608, 1655, 1655, 3016, 3016, 3027, 3027, 3166, 3166, 3171, 3171]}, "dispersion_cm-1": {"(ζ, 0, 0)": {"ζ = 0": [0, 0, 0, 37, 78, 78, 81, 101, 108, 124, 148, 160, 171, 177, 193, 205, 216, "…", 3027, 3161, 3162, 3164, 3262], "ζ = 1/2*": [74, 81, 89, 104, 107, 122, 122, 129, 131, 136, 136, 150, 150, 158, 176, "…", 3028, 3174, 3187, 3210, 3242], "ζ = 1": [51, 74, 78, 94, 97, 98, 120, 143, 147, 153, 153, 153, 158, 183, 188, "…", 3027, 3165, 3167, 3171, 3172]}, "(0, ζ, 0)": {"ζ = 0": [0, 0, 0, 37, 78, 78, 81, 101, 111, 123, 148, 160, 171, 179, 191, 205, 217, "…", 3027, 3161, 3164, 3165, 3167], "ζ = 1/2*": [38, 45, 80, 83, 87, 90, 111, 120, 129, 131, 144, 146, 164, 186, 193, "…", 3027, 3163, 3166, 3169, 3169], "ζ = 1": [51, 74, 78, 94, 97, 98, 120, 143, 147, 153, 153, 153, 158, 183, 188, "…", 3027, 3165, 3167, 3171, 3172]}, "(0, 0, ζ)": {"ζ = 0": [0, 0, 0, 39, 78, 78, 81, 101, 108, 123, 148, 160, 172, 177, 191, 213, 216, "…", 3026, 3027, 3162, 3164, 3164, 3165], "ζ = 1/4*": [15, 24, 29, 37, 69, 75, 81, 97, 110, 129, 149, 154, 170, 174, 198, "…", 3027, 3162, 3163, 3164, 3165], "ζ = 1/2": [27, 27, 44, 44, 63, 63, 86, 86, 123, 123, 151, 151, 169, 169, 206, 206, 228, 228, 253, 253, 256, 256, 282, 282, 348, 348, 375, 375, 418, 418, "…", 1622, 1622, 3016, 3016, 3027, 3027, 3162, 3162, 3165, 3165]}}, "density_of_states": {"bin_width_cm-1": 200, "percent_of_modes": [17, 13, 19, 6, 11, 6, 8, 8, 4, 0, 0, 0, 0, 0, 0, 7, 1]}, "mean_frequency_cm-1": 909, "mean_frequency_by_element_cm-1": {"Li": 434, "H": 1724, "C": 939, "O": 504}, "debye_temperature_of_the_mean_frequency_K": 1744, "widest_gap_cm-1": 1341, "branch_groups": [{"branches": 22, "range_cm-1": [0, 268], "kinetic_energy_percent": {"O": 73, "C": 16}}, {"branches": 16, "range_cm-1": [277, 519], "kinetic_energy_percent": {"O": 45, "Li": 43}}, {"branches": 8, "range_cm-1": [528, 600], "kinetic_energy_percent": {"Li": 39, "O": 38, "C": 20}}, {"branches": 2, "range_cm-1": [621, 644], "kinetic_energy_percent": {"C": 57, "O": 29}}, {"branches": 2, "range_cm-1": [708, 731], "kinetic_energy_percent": {"O": 44, "C": 40, "H": 13}}, {"branches": 2, "range_cm-1": [748, 784], "kinetic_energy_percent": {"H": 88}}, {"branches": 4, "range_cm-1": [798, 833], "kinetic_energy_percent": {"H": 47, "C": 26, "O": 25}}, {"branches": 4, "range_cm-1": [858, 875], "kinetic_energy_percent": {"C": 53, "O": 30, "H": 17}}, {"branches": 2, "range_cm-1": [926, 944], "kinetic_energy_percent": {"C": 49, "O": 42}}, {"branches": 2, "range_cm-1": [996, 1009], "kinetic_energy_percent": {"C": 54, "H": 25, "O": 22}}, {"branches": 2, "range_cm-1": [1071, 1085], "kinetic_energy_percent": {"C": 58, "O": 33}}, {"branches": 2, "range_cm-1": [1107, 1118], "kinetic_energy_percent": {"C": 71, "O": 24}}, {"branches": 4, "range_cm-1": [1246, 1254], "kinetic_energy_percent": {"H": 66, "C": 30}}, {"branches": 4, "range_cm-1": [1325, 1348], "kinetic_energy_percent": {"H": 88}}, {"branches": 4, "range_cm-1": [1402, 1446], "kinetic_energy_percent": {"C": 50, "O": 35, "H": 15}}, {"branches": 4, "range_cm-1": [1489, 1517], "kinetic_energy_percent": {"H": 69, "C": 21}}, {"branches": 4, "range_cm-1": [1598, 1675], "kinetic_energy_percent": {"C": 70, "O": 27}}, {"branches": 2, "range_cm-1": [3016, 3017], "kinetic_energy_percent": {"H": 92}}, {"branches": 2, "range_cm-1": [3026, 3028], "kinetic_energy_percent": {"H": 92}}, {"branches": 4, "range_cm-1": [3160, 3262], "kinetic_energy_percent": {"H": 93}}], "zero_point_energy_meV_per_atom": 169.0, "vibrational_free_energy_meV_per_atom": {"50 K": 169, "100 K": 168, "200 K": 163, "298 K": 153, "600 K": 102, "1000 K": -7}, "vibrational_entropy_J_per_K_mol_atoms": {"50 K": 0.9, "100 K": 2.9, "200 K": 7.1, "298 K": 11.1, "600 K": 21.2, "1000 K": 31.1}, "isochoric_heat_capacity_J_per_K_mol_atoms": {"50 K": 1.8, "100 K": 4.3, "200 K": 8.3, "298 K": 11.5, "600 K": 17.5, "1000 K": 20.9}, "isochoric_specific_heat_at_298_K_J_per_g_K": 1.13, "mean_on_site_force_constant_N_per_m": {"Li": 85, "H": 232, "C": 824, "O": 449}, "rms_displacement_along_one_axis_at_298_K_Å": {"Li": 0.136, "H": 0.171, "C": 0.112, "O": 0.134}, "rms_displacement_along_one_axis_at_0_K_Å": {"Li": 0.085, "H": 0.126, "C": 0.057, "O": 0.068}, "rms_displacement_by_axis_at_298_K_Å": {"Li": {"a": 0.134, "b": 0.13, "c": 0.143}, "H": {"a": 0.155, "b": 0.175, "c": 0.181}, "C": {"a": 0.104, "b": 0.119, "c": 0.113}, "O": {"a": 0.115, "b": 0.141, "c": 0.146}}}, "structure": {"cell": {"a": 5.544, "b": 9.076, "c": 11.794}, "sites": [["Li", "8c", 0.0937, 0.2062, 0.0679], ["H", "8c", 0.0799, 0.4174, 0.8399], ["H", "8c", 0.1355, 0.077, 0.6475], ["C", "8c", 0.027, 0.4709, 0.1852], ["C", "8c", 0.2056, 0.4296, 0.3763], ["O", "8c", 0.119, 0.0163, 0.1345], ["O", "8c", 0.2097, 0.3113, 0.4321], ["O", "8c", 0.21, 0.369, 0.1556]], "relaxed_in": "r²SCAN+rVV10", "starting_structure": "a measured one from the Crystallography Open Database"}, "ground_state": {"method": "r²SCAN+rVV10", "program": "dft", "energy_above_hull_meV_per_atom": 134, "magnetic_order": "none"}, "notes_on_the_results": {"notes": ["For the interpolation, each force constant, apart from the dipoles' part, which is summed by Ewald's method, is shared among its pair's periodic images, with weights that fall as the seventh power of their distance, and the shares are then adjusted to meet Born and Huang's conditions of rotational invariance and zero stress. That leaves the modes at the superlattice's own wavevectors as they were calculated.", "Calculated apart, the lowest mode is 28 cm⁻¹ at q = (0, 1/3, 0), where the interpolation gives 28.", "The zone's boundary is listed only where a wave doubles the cell. The softest mode there has 62% of its kinetic energy on O and 27% on C, and moves the atoms mostly along b. H moves furthest.", "The dispersion's lines are in the reciprocal axes of the conventional cell, and run from Γ up to the wave that doubles the primitive cell. A point with * is interpolated, which is least sure for the lowest branches, and can make a real mode imaginary, or an imaginary one real. At ζ = 0 the longitudinal modes have their shift for that direction. Only the lowest and the highest modes are listed, and … stands for the rest.", "The remaining notes are on the crystal's structure and ground state.", "Another structure of this formula, a measured one (COD 4508049) in space group P2_1/c, lies 10 meV per atom below the crystal."]}, "run_times": {"this_property": ["r²SCAN+rVV10 single point, 242 runs: from 7 s (32 atoms, 64 k-points) to 49 s (192 atoms, 8 k-points) on 16 vCPUs (AMD EPYC), summing to 75 min.", "r²SCAN+rVV10 single point (32 atoms, 48 k-points): 24 s on 4 vCPUs (AMD EPYC).", "r²SCAN DFPT permittivity and Born charges with their ground state (32 atoms, 30 k-points, further k-points of its own for the field's response): 12 s on 16 vCPUs (AMD EPYC).", "phonopy, phonon spectrum and thermal properties from given force constants (32 atoms): 8 s on 4 vCPUs (AMD EPYC).", "phonopy, phonon spectrum and thermal properties from given force constants (32 atoms): 83 s on 1 vCPU (Intel Xeon).", "phonopy, phonon density of states from given force constants (32 atoms): 20 s on 1 vCPU (Intel Xeon).", "phonopy, phonon dispersion from given force constants (32 atoms): 2 s on 1 vCPU (Intel Xeon).", "Together these used 20 vCPU-hours."]}}